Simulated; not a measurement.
{"formula": "La3ZnGe3", "space_group": "Imm2", "property": "magnetic moments under pressure", "method": {"name": "r²SCAN, from cells of slightly less and more volume with the shape and atoms relaxed, at 0 K", "program": "dft", "known_error": "In our tests of r²SCAN on three strongly magnetic metals, the net moment's fall with pressure was within 12% of the measured one in two of them, but three times too small in YFe₂, and in 29 crystals whose d ln m/d ln V was 1 or more, another meta-GGA found no magnetic order in half, and typically differed by a factor of two in the rest."}, "notes": ["The remaining notes are on the crystal's structure and ground state.", "r²SCAN can give a metal moments that are too large, or that the real one lacks, and can choose the wrong order."], "caution": "The crystal's structure or ground state is in some doubt; see the notes after the results.", "values": {"log_moment_slope_with_log_volume": -0.45, "hydrostatic_bulk_modulus_GPa": 68.2}, "structure": {"cell": {"a": 4.167, "b": 4.506, "c": 18.975}, "sites": [["La", "2a", 0, 0, 0], ["La", "2a", 0, 0, 0.3697], ["La", "2b", 0, 0.5, 0.6814], ["Zn", "2b", 0, 0.5, 0.2518], ["Ge", "2a", 0, 0, 0.5414], ["Ge", "2a", 0, 0, 0.8228], ["Ge", "2b", 0, 0.5, 0.1232]], "relaxed_in": "r²SCAN", "starting_structure": "a calculated one from the Alexandria database"}, "ground_state": {"method": "r²SCAN", "program": "dft", "energy_above_hull_meV_per_atom": 37, "magnetic_order": "antiferromagnetic", "kind_of_order_is_decided_in_this_method": false}, "notes_on_the_results": {"notes": ["With 2% less and more volume (steps of 0.02 in ln V), and the shape and atoms relaxed, in the same magnetic order, the pressure changes by +1.42 and −1.31 GPa, which is a bulk modulus of 68.2 GPa. Each 1% of volume changes a by 0.31%, b by 0.37% and c by 0.33%.", "The integral of the spin density's size, which is 0.17 μB per atom, changes by +0.95% when squeezed and by −0.84% when stretched, so d ln m/d ln V is −0.45.", "The remaining notes are on the crystal's structure and ground state.", "The magnetic order is undecided, since the lowest states are too close to rank with confidence."]}, "run_times": {"this_property": ["r²SCAN relaxation in a fixed cell, 6 runs (14 atoms, 252 k-points, spin-polarised): from 68 s (2 steps) to 1.7 min (4 steps) on 16 vCPUs (AMD EPYC), summing to 8.3 min."]}}